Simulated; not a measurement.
{"formula": "Y2CoNiGe4", "space_group": "Amm2", "property": "Bader charges", "method": {"name": "r²SCAN, with Bader's analysis of the density", "program": "our DFT code", "known_error": "In our tests on over 100 crystals, our DFT code's and VASP's mean charges of an element differed by 0.01 e in the median, and by about 0.3 e at most, in perchlorates, where our DFT code's match a calculation with all the electrons."}, "notes": ["Sites are numbered by element in the order of the structure's list, and are given only where an element's atoms differ by 0.05 e or more.", "A Bader charge is not an oxidation state: in a salt it's usually smaller, and in an alloy it also counts how the atoms share the space.", "Our own script averages the atoms' charges, and gives any maximum of the density on a bond between two like atoms of a non-metal or metalloid to those atoms.", "Electrons between the atoms, as in an electride, count as an atom's unless the density has a maximum there.", "The remaining notes are on the crystal's structure and ground state.", "r²SCAN puts the magnetic metals Cr, Fe and Co too low in energy beside many of their compounds, so one that has been made can seem unstable, most of all where that element is among its competing phases."], "values": {"mean_charges_e": {"Y": 1.71, "Co": -0.57, "Ni": -0.59, "Ge": -0.56}, "charges_of_unlike_sites_e": {"Ge1": -0.29, "Ge2": -0.82, "Ge3": -0.86, "Ge4": -0.29}, "mean_basin_volumes_Å3": {"Y": 15.6, "Co": 14.2, "Ni": 14.6, "Ge": 20.1}}, "structure": {"cell": {"a": 4.147, "b": 4.121, "c": 16.431}, "sites": [["Y", "2a", 0, 0, 0], ["Y", "2b", 0.5, 0, 0.2178], ["Co", "2a", 0, 0, 0.7916], ["Ni", "2b", 0.5, 0, 0.43], ["Ge", "2a", 0, 0, 0.3594], ["Ge", "2a", 0, 0, 0.6545], ["Ge", "2b", 0.5, 0, 0.568], ["Ge", "2b", 0.5, 0, 0.8574]], "relaxed_in": "r²SCAN", "starting_structure": "a calculated one from the Open Quantum Materials Database"}, "ground_state": {"method": "r²SCAN", "program": "our DFT code", "energy_above_hull_meV_per_atom": 1, "magnetic_order": "none"}, "run_times": {"this_property": ["Our DFT code, r²SCAN single point with Bader charges (8 atoms, 576 k-points): 40 s on 4 vCPUs (AMD EPYC)."]}}